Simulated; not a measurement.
{"formula": "KCu4Sb2", "space_group": "R-3m", "property": "relaxed structure and formation energy", "method": {"name": "r²SCAN", "program": "dft", "known_error": "On compounds other than oxides and halides in our tests, it missed measured formation enthalpies by 0.06 eV per atom and volumes by 1.6% on average. Its competing phases and elements may have used one too. Put on one zero, their energies agreed within 0.13 meV per atom in nine of ten, but about one magnetic run in fifty ended in another state."}, "notes": ["A learned potential took the relaxation's first steps, and DFT finished it. No distortion of lower symmetry was looked for, except any that an order of spins or orbitals brings, so the crystal may be unstable against one.", "The values with spin–orbit coupling rest on a further run, with no atom moved. All the others leave it out.", "The hull is built from a list of measured and predicted phases of these elements, in the same method. Most of those were relaxed by a learned potential and then loosely by DFT, which in a few left the potential's cell as it was.", "In our tests the cohesive energies of 22 transition metals missed by 0.4 eV per atom on average, and a compound carries its elements' errors in proportion.", "The states at the Fermi level are averaged over about 0.1 eV.", "A label such as Cu1 counts that element's sites, in the structure's order.", "The formation energy is relative to bcc K, fcc Cu and rhombohedral Sb.", "Our list of phases has no other structure of this formula, so none was compared."], "structure": {"cell": {"a": 4.264, "c": 27.53}, "sites": [["K", "3a", 0, 0, 0], ["Cu", "6c", 0, 0, 0.1442], ["Cu", "6c", 0, 0, 0.454], ["Sb", "6c", 0, 0, 0.2411]], "relaxed_in": "r²SCAN", "before_relaxation": {"source": "a calculated one from the Materials Project", "space_group": "R-3m", "cell": {"a": 4.263, "c": 27.434}, "sites": [["K", "3a", 0, 0, 0], ["Cu", "6c", 0, 0, 0.1442], ["Cu", "6c", 0, 0, 0.4539], ["Sb", "6c", 0, 0, 0.2413]]}}, "values": {"formation_energy_eV_per_atom": -0.167, "energy_above_hull_meV_per_atom": 6, "cohesive_energy_eV_per_atom": 3.24, "band_gap_eV": 0.0, "states_at_fermi_level_per_eV_per_atom": 0.24, "unenhanced_sommerfeld_coefficient_mJ_per_K2_per_mol_of_atoms": 0.57, "density_g_per_cm3": 6.17, "volume_Å3_per_atom": 20.64, "magnetic_order": "none", "formation_energy_with_spin_orbit_eV_per_atom": -0.166, "band_gap_with_spin_orbit_eV": 0.0, "states_at_fermi_level_with_spin_orbit_per_eV_per_atom": 0.24, "dimensions_of_bonding": 3, "is_polar": false, "nearest_neighbours_Å": {"Cu–Cu": 2.53, "Cu–Sb": 2.58, "K–Sb": 3.54}, "neighbours": {"K": "6 Sb at 3.54 Å, 8 Cu (2 at 3.97 and 6 at 4.14 Å) and 6 K at 4.26 Å", "Cu1": "6 Cu (3 at 2.55 and 3 at 2.75 Å) and 4 Sb (1 at 2.67 and 3 at 2.85 Å)", "Cu2": "4 Cu (1 at 2.53 and 3 at 2.55 Å) and 3 Sb at 2.58 Å", "Sb": "7 Cu (3 at 2.58, 1 at 2.67 and 3 at 2.85 Å) and 3 K at 3.54 Å"}, "lowest_mixture_of_other_formulas": [{"formula": "Cu", "share_of_atoms": 0.571}, {"formula": "KSb2", "space_group": "C2/m", "share_of_atoms": 0.429, "formation_energy_eV_per_atom": -0.403, "structure_is_from": "the Materials Project"}], "energy_above_that_mixture_meV_per_atom": 6}, "notes_on_the_results": {"notes": ["The relaxed crystal is itself among the listed phases, one from the Materials Project, and the Materials Project or the COD lists a sample in its space group.", "No lower state came from starting with parallel spins."]}, "run_times": {"relaxation_and_ground_state": ["r²SCAN single point, 5 runs (7 atoms): from 6 s (81 k-points, spin-polarised) to 12 s (256 k-points, spin-polarised, light settings) on 4 vCPUs, summing to 44 s.", "r²SCAN relaxation (7 atoms, 338 k-points, 4 steps): 17 s on 4 vCPUs (Intel Xeon Platinum 8488C).", "r²SCAN single point with band energies (7 atoms, 392 k-points, bands at 180 k-points): 11 s on 4 vCPUs (AMD EPYC 9R45).", "r²SCAN single point with density of states (7 atoms, 196 k-points, 1,568-point k-mesh for the density of states): 10 s on 4 vCPUs (AMD EPYC).", "r²SCAN+SOC single point with density of states (7 atoms, 196 k-points, 1,568-point k-mesh for the density of states): 42 s on 4 vCPUs (AMD EPYC 9R45).", "Together these used 8.3 vCPU-minutes."]}}